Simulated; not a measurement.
{"formula": "Sn", "space_group": "Fd-3m", "property": "relaxed structure and ground state", "method": {"name": "AM05", "program": "VASP 6.6.1", "in_general": "The crystal is relaxed with density functional theory in VASP, a plane-wave PAW code, using AM05, a GGA functional, with spin. DFT starts from a learned potential's guess (PET-MAD or PET-OMat) where that lies near the starting structure, and from the starting structure too where the guess goes far. A few collinear magnetic orders are tried wherever a moment survives, and the relaxation keeps the starting symmetry unless such an order lowers it. All this is at 0 K, for perfectly ordered crystals, without zero-point energy, spin–orbit coupling, a Hubbard U or long-range dispersion forces. VASP gives the energies, forces and stresses, and our own optimiser moves the atoms and the cell, with the stress corrected for the finite cutoff."}, "notes": ["Formation energy: 0.000 eV per atom, from grey Sn (space group Fd-3m)."], "structure": {"origin_choice": 2, "cell": {"a": 6.556}, "sites": [["Sn", "8a", 0.125, 0.125, 0.125]], "relaxed_in": "AM05", "starting_structure": "a measured one from the Crystallography Open Database", "before_relaxation": {"space_group": "Fd-3m", "origin_choice": 2, "cell": {"a": 6.491}, "sites": [["Sn", "8a", 0.125, 0.125, 0.125]]}}, "values": {"volume_Å3_per_atom": 35.22, "density_g_per_cm3": 5.6, "formation_energy_eV_per_atom": 0.0, "band_gap_eV": 0.0, "magnetic_order": "none"}, "measured": ["Measured at an unlisted temperature: a = 6.491 Å (Wyckoff, Crystal Structures, volume 1, 1963; COD 9008568). The relaxed volume is 3.0% larger."], "notes_on_the_results": {"notes": ["Relaxed Sn: space group Fd-3m, 2 atoms in the primitive cell, 35.22 Å³ per atom, 5.60 g/cm³", "Neighbours: Sn has 4 Sn at 2.84 Å [tetrahedron].", "Magnetism: no moments survive from a start with parallel spins.", "Band gap (AM05): none, as the valence and conduction bands overlap, by at least 0.15 eV. The density of states at the Fermi level, averaged over about 0.1 eV, is 0.05 per eV per atom."]}, "run_times": {"this_calculation": ["VASP, AM05 single point (2 atoms, 4×4×4 k-mesh, spin-polarised, light settings): 12 s on 16 vCPUs (AMD EPYC).", "The learned potential PET-OMat, finite-difference Hessian to precondition DFT's relaxation, 2 runs (2 atoms): 10 to 11 s each on 4 vCPUs (AMD EPYC).", "VASP, AM05 relaxation, 2 runs (2 atoms, 3 steps): 43 s (12×12×12 k-mesh) and 47 s (9×9×9 k-mesh) on 16 vCPUs (AMD EPYC).", "VASP, AM05 single point with band energies (2 atoms, 9×9×9 k-mesh, bands at 259 k-points): 36 s on 16 vCPUs (AMD EPYC).", "Together these used 38 vCPU-minutes."]}}